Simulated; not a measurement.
{"step": "cyclo[CCCHCHCH]* → CCHCHCHC*", "face": "Mo₃Si(110)", "about": "Part of a network of reactions for the thermal atomic layer deposition of Mo3Si on itself. The slab was cut from the crystal at rev-vdW-DF2's lattice (a = 4.891 Å), and is 6.7 Å thick, with its lowest 44% of atoms held and Si outermost. In rev-vdW-DF2 it had the lowest surface energy of 15 endings of 5 low-index faces that aren't polar, each in its smallest cell, at chemical potentials midway between those of the film's equilibria with its two neighbouring solids. In rev-vdW-DF2's tests of this slab with Cl, CO and an adatom, a finer k-mesh than the energies' moved an energy of adsorption by up to 0.008 eV (0.5%), a wider cell (where the site was the same) by 0.005 eV (0.3%), and more held layers by 0.05 eV (3.1%), where the percentages are of those energies' mean size.", "method": "Plane-wave PAW DFT in our DFT code. rev-vdW-DF2 made the structures and vibrations, from starts that learned potentials proposed, and r²SCAN+rVV10, optB88-vdW and RPBE are single points on those structures. optB88-vdW is close kin to rev-vdW-DF2, so their agreement shows little, and RPBE has no dispersion, so it binds large fragments too weakly. A star marks what is adsorbed. Each fragment is alone in its cell on a clean face, where a film that grows is crowded and rough. Energies are electronic, with no zero-point energy unless they say so. The slab is Mo48Si24, with its lowest 32 atoms held, in a cell of 1.35 nm² by 25 Å, with a dipole correction. Its k-mesh is 2×2 shifted for structures and 3×3 shifted for energies, which are extrapolated from a Gaussian smearing of 0.2 eV. Each energy had a search for lower electronic states. rev-vdW-DF2's also tested for a magnet, and the other methods have spin only where it found one. Wavenumbers are with the slab held still, so by the reduced mass the stretch of a bond to one of its atoms is too low, by up to about half where that atom is much the lighter. Reactants and products are each at their lowest found, and apart, from runs that aren't among those timed here. Atoms count as bonded within 1.22 times the sum of their covalent radii plus 0.1 Å, and hollows of different stacking aren't told apart.", "search": "The learned potential PET-MAD began 18 scans and 40 guesses with the bonds half made, and refined the lowest, which it also tried at 24 other places. Another learned potential climbed from 32 copies of the lowest tops. DFT tried 2 of the lowest paths, and a lower one may exist. Moves between sites and conformers are taken to be faster than the step. One calculator jumped between all these structures, which is the likely cause of any warning on its trajectory's energy.", "known_errors": ["Against 15 barriers of small molecules on Ru, Rh, Ir and NiAl, derived from measurements (three are those of functionals that match molecular beams, one of them RPBE), the mean absolute error was 0.41 eV (46% of the mean size) in rev-vdW-DF2, 0.50 (55%) in r²SCAN+rVV10, 0.35 (39%) in optB88-vdW and 0.16 (18%) in RPBE. On average rev-vdW-DF2 put the 7 from the gas 0.56 eV (77%) too low, the 5 splittings on the surface 0.29 eV (31%) too low and the 3 recombinations 0.28 eV (22%) too high. In rev-vdW-DF2, 29 differences between them of over 0.2 eV (0.87 on average) were 58% off, and 86% had the right sign. So rev-vdW-DF2 missed our pass mark (0.2 eV and 25%, with differences under 50% off and 85% right in sign). RPBE met it. Trends between faces are barely tested. No measured case had a halogen, a precursor or a large ligand, or was on Mo or a silicide.", "A random 162 steps were searched again on PET-MAD alone, about three times as hard and from another seed. In rev-vdW-DF2 its top was over 0.1 eV lower (about 14% of a typical barrier) in 24, and that much higher in 11. Only 10 of the lower ones were converged saddles that lead to the products, and those were at most 0.5 eV lower.", "As a test of the program alone, VASP made r²SCAN+rVV10 single points on the same structures for 1099 steps of smaller fragments without spin. Its barriers differed from our DFT code's by a mean 0.004 eV (0.6% of their mean size), and by at most 0.03."], "outcome": "The top is a saddle that was converged on DFT's forces, with a negative curvature along its mode. DFT relaxations from its two sides gave the structures before and after it. Those could stop at 0.05 eV/Å, so either may be a shelf and no true minimum.", "top_above_the_reactants_eV": {"rev-vdW-DF2": 1.06, "r²SCAN+rVV10": 1.19, "optB88-vdW": 1.06, "RPBE": 1.11, "range": "0.13 eV, 12% of their mean size (0.13 eV without RPBE)"}, "reaction_energy_eV": {"rev-vdW-DF2": 0.19, "r²SCAN+rVV10": 0.29, "optB88-vdW": 0.17, "RPBE": 0.34, "range": "0.17 eV, 69% of their mean size (0.12 eV without RPBE)", "signs": "agree"}, "rates": {"about": "By transition-state theory, at kT/h over the highest in free energy of the top and the two sides, with no tunnelling, diffusion or count of equivalent paths. Where two fragments meet, a constant is per site, and is to be multiplied by both coverages. The adsorbate's atoms vibrate harmonically on a rigid slab, with imaginary modes and those under 50 cm⁻¹ raised to that, which understates the entropy of what is loosely bound.", "°C": [200, 300, 400], "forward": {"rev-vdW-DF2_zero_point_change_to_the_top_eV": -0.08, "rev-vdW-DF2_prefactor_over_the_top_at_300_°C_per_s": "7.7e+12", "log10_rate_constant_per_s": {"rev-vdW-DF2": [2.3, 4.2, 5.6], "r²SCAN+rVV10": [1.0, 3.1, 4.6], "optB88-vdW": [2.4, 4.3, 5.6], "RPBE": [1.9, 3.8, 5.2], "range": [1.4, 1.2, 1.0], "range_without_RPBE": [1.4, 1.2, 1.0]}}, "backward": {"rev-vdW-DF2_zero_point_change_to_the_top_eV": -0.04, "rev-vdW-DF2_prefactor_over_the_top_at_300_°C_per_s": "1.4e+13", "log10_rate_constant_per_s": {"rev-vdW-DF2": [4.3, 5.9, 7.0], "r²SCAN+rVV10": [3.9, 5.6, 6.8], "optB88-vdW": [4.1, 5.7, 6.9], "RPBE": [5.3, 6.7, 7.7], "range": [1.4, 1.1, 0.9], "range_without_RPBE": [0.4, 0.3, 0.2]}}}, "in_rev-vdW-DF2": {"apart": {"cyclo[CCCHCHCH]*": "C to 1 Mo and 1 Si (×2)", "CCHCHCHC*": "C to 2 Mo and 1 Si (×2)"}, "along_the_path": {"before": {"eV_against_the_top_on_the_structures_mesh": -0.42, "parting_C1–C2_Å": 1.54, "bonded": "C to 1 Mo and 1 Si; C to 2 Mo and 1 Si"}, "top": {"eV_against_the_top_on_the_structures_mesh": 0.0, "parting_C1–C2_Å": 2.14, "bonded": "C to 1 Mo and 1 Si; C to 2 Mo and 1 Si"}, "after": {"eV_against_the_top_on_the_structures_mesh": -0.2, "parting_C1–C2_Å": 2.76, "bonded": "C to 1 Mo and 1 Si; C to 2 Mo and 1 Si"}}, "at_the_top": {"bonds_to_the_slab_Å": {"C1–Si(s)": [1.91], "C1–Mo(s)": [2.12], "C2–Si(s)": [2.02], "C2–Mo(s)": [2.2, 2.25]}, "own_bonds_Å": {"C2–C3": 1.41, "C3–H4": 1.09, "C3–C5": 1.39, "C5–H6": 1.09, "C1–C7": 1.39, "C5–C7": 1.4, "C7–H8": 1.09}, "bader_charge_e": -1.73, "bader_charges_e": {"C1": -0.93, "C2": -0.91, "C3": -0.01, "H4": 0.05, "C5": -0.01, "H6": 0.04, "C7": 0.01, "H8": 0.05}, "work_function_eV": {"clean": 4.7, "with_it": 4.46}, "d_band_centre_of_the_bonded_atoms_when_clean_eV": -0.28, "largest_move_of_a_slab_atom_Å": 0.25, "wavenumbers_cm-1": "311i 90 125 160 253 301 347 412 518 657 706 789 808 895 1055 1087 1136 1200 1316 1414 1456 3062 3066 3109", "structure_Å": "C1 0.00 0.00 1.21; C2 1.35 -1.65 1.03; C3 1.41 -1.88 2.42; H4 2.08 -2.65 2.81; C5 0.64 -1.08 3.26; H6 0.62 -1.20 4.34; C7 -0.11 -0.10 2.59; H8 -0.82 0.54 3.11; Mo(s) -0.96 0.75 -0.53; Si(s) 1.50 0.10 0.03; Mo(s) -0.15 -2.24 -0.53; Mo(s) 2.86 -2.04 -0.53"}}, "run_times": ["a search for a fragment's poses with the learned potential PET-MAD (80 atoms): 587 s on 16 vCPUs (Intel Xeon).", "a search for a step's saddles with the learned potential PET-MAD (80 atoms): 408 s on 16 vCPUs (AMD EPYC).", "rev-vdW-DF2 search for a saddle and its ends in our DFT code, with the learned potential PET-MAD choosing the steps, 2 runs (80 atoms): 406 to 432 s each on 16 vCPUs (AMD EPYC, Intel Xeon).", "rev-vdW-DF2 relaxation of a slab in our DFT code (72 atoms): 31 s on 16 vCPUs (AMD EPYC).", "rev-vdW-DF2 single point on a slab in our DFT code, with a search for lower electronic states, 3 runs (72 to 80 atoms): 15 to 268 s each on 16 vCPUs (AMD EPYC).", "r²SCAN+rVV10 single point on a slab in our DFT code, with a search for lower electronic states, 2 runs (72 to 80 atoms): 108 to 145 s each on 16 vCPUs (AMD EPYC).", "optB88-vdW single point on a slab in our DFT code, with a search for lower electronic states, 2 runs (72 to 80 atoms): 43 to 66 s each on 16 vCPUs (AMD EPYC).", "RPBE single point on a slab in our DFT code, with a search for lower electronic states, 2 runs (72 to 80 atoms): 35 to 55 s each on 16 vCPUs (AMD EPYC).", "searches for saddles and their ends with a learned potential, and not DFT (80 atoms): 25 s on one shared H100.", "rev-vdW-DF2 force constants of an adsorbate by finite differences in our DFT code, 2 runs (80 atoms): 407 to 575 s each on 16 vCPUs (AMD EPYC)."]}